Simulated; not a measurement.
{"formula": "CsTmZnSe3", "space_group": "Cmcm", "property": "point defect", "of": {"defect": "Se vacancy", "site": ["Se", "8f", 0, 0.3822, 0.5556]}, "method": {"name": "DD-RSH-CAM supercell at one k-point, with the atoms held where r²SCAN+rVV10 left them after a search in PBEsol, and corrected for its size", "program": "VASP 6.6.1, with our DFT code for the band gap and the permittivities, and pydefect 0.10.1 for the correction", "known_error": "Seven anion vacancies' levels were 0.2 eV from measured ones on average."}, "notes": ["Charges from +2 to 0 were calculated, in a supercell of 48 atoms whose images lie 10.0 Å apart. There, at one mean-value k-point, away from Γ, VASP relaxed seven defect structures with PBEsol, and then, with r²SCAN+rVV10, the best at each charge that the defect held. A relaxation stops, often at its first step in the second functional, once it is predicted to gain under 4 meV more in the first or 8 meV in the second, and that gain is counted. One that runs out of steps may have up to 50 meV left. The size correction (after Kumagai and Oba) uses a static permittivity of 6.7 to 12.2 by axis. Of two sites it is on the one that is lowest at a charge of +2, by 0.49 eV in PBEsol. Its other charges were started only there, and on another site its levels may differ.", "The remaining notes are on the crystal's structure and ground state.", "Tm is calculated as trivalent, with its 4f electrons held in the core, so their moment and levels are left out. Its PAW file is pslibrary's, regenerated with an added f projector that was set by agreement with VASP.", "Tm's empty 4f level may really lie below the conduction band, and narrow the gap.", "The gap in r²SCAN+rVV10 is usually too narrow, unless a real 4f level lies inside it."], "caution": "Some of these results are doubtful; see the notes after them.", "values": {"host_band_gap_eV": 3.66, "stable_charges": [2, 1, 0], "further_charges_may_be_stable": true, "transition_levels": [{"charges": "+2/+1", "above_valence_band_eV": 1.65, "below_conduction_band_eV": 2.01}, {"charges": "+1/0", "above_valence_band_eV": 1.82, "below_conduction_band_eV": 1.84}]}, "structure": {"cell": {"a": 4.08, "b": 15.806, "c": 10.761}, "sites": [["Cs", "4c", 0, 0.2583, 0.25], ["Tm", "4a", 0, 0, 0], ["Zn", "4c", 0, 0.5407, 0.25], ["Se", "4c", 0, 0.946, 0.25], ["Se", "8f", 0, 0.3822, 0.5556]], "relaxed_in": "r²SCAN+rVV10", "starting_structure": "a measured one from the Crystallography Open Database"}, "ground_state": {"method": "r²SCAN+rVV10", "program": "our DFT code", "energy_above_hull_meV_per_atom": 0, "magnetic_order_without_4f_moments": "none"}, "notes_on_the_results": {"notes": ["VASP then ran DD-RSH-CAM on three of the defect's structures and on the perfect cell, with the atoms held. Those are the states that were stable in r²SCAN or might become so, and the hybrid hasn't tested any other charge. The valence-band top is the perfect cell's highest level, moved by r²SCAN's step from its k-point to the true top, and the gap of 3.7 eV is DD-RSH-CAM's by our DFT code. The 4f electrons of Tm are held in the core, so any band edge, level or trapping that they would bring is left out. DD-RSH-CAM's share of exact exchange falls from 100% at short range to 20% at long range, which is the inverse of the crystal's electronic permittivity, and is half way between at 0.4 Å.", "As the Fermi level rises through the gap, the defect's charge seems to go from +2 to +1, then 0. (+2/+1) lies 1.65 eV above the valence-band top and 2.01 eV below the conduction-band bottom. (+1/0) lies 1.82 eV above the valence-band top and 1.84 eV below the conduction-band bottom. No negative state was found to be stable in the gap.", "Counting from the valence-band top, the study from r²SCAN+rVV10's energies, in HSE06's gap of 3.1 eV, has (+2/+1) at 1.07 eV; (+1/0) at 1.19 eV. That puts (+2/+1) 2.00 eV and (+1/0) 1.88 eV below HSE06's conduction-band bottom.", "At a charge of +2, its nearest Zn (at first 2.42 Å away) moves about 0.6 Å outwards, and its 2 nearest Tm (at first 2.83 Å away) move about 0.4 Å outwards. At a charge of +1, with one unpaired electron and 48% of the atoms' spin on one Zn and one Tm, its nearest Zn (at first 2.42 Å away) moves about 0.05 Å inwards, and its 2 nearest Tm (at first 2.83 Å away) move about 0.25 Å outwards. At a charge of 0, its nearest Zn (at first 2.42 Å away) moves about 0.55 Å inwards, and its 2 nearest Tm (at first 2.83 Å away) move about 0.1 Å outwards.", "No run was made at a negative charge, since the search stops where PBEsol shows no level of the defect's own for more electrons, so such a state isn't ruled out.", "The study in r²SCAN has these doubts, which the hybrid hasn't tested. A separate search, for the crystal's doping limits, found this defect lower, with a formation energy at the valence-band top of 4.49 eV at a charge of −1 and 7.29 eV at −2, though perhaps on another site. So a stable charge or a level may be missing or wrong here.", "The charge +1 is stable by only 0.09 eV, which is within this method's error, so it may not be stable at all."]}, "run_times": {"this_property": ["Our DFT code, r²SCAN DFPT permittivity and Born charges with their ground state (12 atoms, 81 k-points, 768-point k-mesh for the field's response in a reduced basis): 7.5 min on 16 vCPUs (AMD EPYC).", "Our DFT code, RPA@r²SCAN dielectric matrix at one q-point with its ground state (12 atoms, 3 k-points, 1,447 empty bands, 150 eV screening cutoff): 61 s on 16 vCPUs (Intel Xeon).", "Our DFT code, DD-RSH-CAM single point (12 atoms, 48 k-points): 2.6 min on 16 vCPUs (Intel Xeon).", "Our DFT code, DD-RSH-CAM's screened stand-in single point with band energies (12 atoms, 48 k-points, bands at 1 k-point): 3.5 min on 16 vCPUs (Intel Xeon).", "Our DFT code, r²SCAN single point, 2 runs (12 atoms): 14 s (48 k-points) and 20 s (120 k-points) on 4 vCPUs (Intel Xeon).", "Our DFT code, r²SCAN single point with band energies (12 atoms, 48 k-points, bands at 52 k-points): 13 s on 16 vCPUs (Intel Xeon).", "Our DFT code, r²SCAN single point with band energies, 2 runs (12 atoms): 13 s (48 k-points, bands at 8 k-points) and 27 s (81 k-points, bands at 4 k-points) on 4 vCPUs (Intel Xeon).", "Our DFT code, HSE06 single point with band energies (12 atoms, 48 k-points, bands at 1 k-point): 2.8 min on 16 vCPUs (Intel Xeon).", "Our DFT code, r²SCAN DFPT Γ-point phonons, permittivity and Born charges with their ground state (12 atoms, 81 k-points, 768-point k-mesh for the field's response in a reduced basis): 26 min on 16 vCPUs (Intel Xeon).", "pydefect, finite-size charge corrections, 9 runs: 2 to 3 s each on 4 vCPUs (AMD EPYC), summing to 22 s.", "Its runs, timed or not, include those on the perfect crystal, and the semilocal search for the defect's structures."]}}